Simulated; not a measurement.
{"material": "amorphous Nb₀.₉Zr₀.₁O₂.₄₅ on monolayer WS₂", "family": "amorphous insulators on monolayer channels", "design": {"channel": "WS2", "host": "Nb", "guest": "Zr", "share": 0.1, "nitrogen": 0}, "what": "one periodic stack of amorphous Nb₀.₉Zr₀.₁O₂.₄₅ and monolayer WS₂, with two interfaces", "formula": "Nb28W12Zr3H8O80S24", "method": "A stack is periodic, with one perfect trigonal prismatic sheet of 12 formula units between the two faces of a film of the insulator. The film was melted and quenched alone by the learned potential PET-MAD, with every mass set to 25 u, and four hydrogens on each face, which extra anions balance (two H₂O in an oxide). Restraints kept it within 21 Å, the anions apart, and each hydrogen on an anion near its face. That potential, with D3's dispersion, laid the sheet on the film and set the stack's height. Then r²SCAN+rVV10 relaxed its atoms for up to about eight steps at Γ, and r²SCAN at one other k-point lined up the sheet and the film's middle by the potentials at their atoms. The insulator's edges are medians over 6 cells of the glass alone, which PET-MAD quenched and r²SCAN relaxed. They are from PBE0 with 1/ε∞ of exact exchange, in one snapshot of PET-MAD's zero-point and 300 K vibrations. The sheet is cut from the 2H crystal, as r²SCAN+rVV10 relaxes that. Its edges are the free sheet's in HSE06, each moved as spin–orbit coupling moves r²SCAN's. The code is our DFT code, but for the crystal, the spin–orbit shifts and the glass's ε∞, which are VASP's.", "check_against_measurements": {"summary": "This method failed its check, against 20 barriers for holes by photoemission on MoS₂ and WS₂ of one or more layers. A change of insulator was 1.31 eV off (root mean square), where 0.5 was allowed and predicting no change gives 1.28. The values were 1.0 eV off, and the worst, one each of TiO₂ and ZnO, 2.5 eV. Three changes of channel on silica were 0.95 eV off, against 0.57. Six conduction edges by internal photoemission were from 0.4 eV too low to 1.4 eV too high. These figures are from before hydrogen was tethered to the anions in the melt. The channel's gap, which the barrier for electrons subtracts, is unchecked, as are the density, the permittivity and the bonds.", "properties": {}}, "caveats": ["The barriers rest on the dipoles of the film's faces, which the potential and the assumed amount of hydrogen set, and the standard errors leave that out. The potential feels no long-range field, and nothing keeps a film unpolarised. So a stack's barriers are for the film's middle, between faces whose own can differ by 2 eV. An insulator that is grown on a sheet may meet it quite differently, and its screening of the sheet's gap isn't included.", "A stack has a gap if r²SCAN gives it over 0.3 eV at its one k-point. The others are averaged in, and the mean is unsound if they are the majority.", "By our own rule, a cell is partly crystallised if its cations' strongest Bragg peak is over half a perfect crystal's. Glassy ones have 0.15 to 0.4 of it, and some lie between.", "The hybrid's gaps of these glasses can miss those of real films by about 2 eV either way. Silica's is 9.9 eV against a measured 8.9 (Afanas'ev and Stesmans, 2000).", "The quick quench leaves defects in some films, such as molecules of water, or silicon with under four anions."], "this_stack": {"electron_barrier_ev": -0.181, "hole_barrier_ev": 3.472, "r2scan_gap_at_one_k_point_ev": 1.117}, "mean_of_all_stacks": {"electron_barrier_ev": 0.109, "hole_barrier_ev": 3.181, "percent_with_a_gap": 100.0}, "partly_crystallised": false, "strongest_bragg_peak_of_the_cations": 0.213, "closest_pair_across_without_hydrogen": {"atoms": "S–O", "angstrom": 3.02}, "hydrogens_on_no_anion": 0, "oxygens_with_two_or_more_hydrogens": 2, "quench_ps": 14.7, "structure_from_learned_potential": {"lattice_angstrom": [[10.97, 0.0, 0.0], [-5.485, 9.5, 0.0], [0.0, 0.0, 25.888]], "sites_fractional": [["W", 0.1815, 0.6686, 0.0591], ["S", 0.8476, 0.3356, 0.9987], ["S", 0.8478, 0.3359, 0.1193], ["W", 0.3469, 0.0012, 0.0588], ["S", 0.0149, 0.6685, 0.999], ["S", 0.0145, 0.6685, 0.1195], ["W", 0.1808, 0.1682, 0.0591], ["S", 0.8493, 0.8364, 0.998], ["S", 0.8471, 0.8351, 0.1192], ["W", 0.3474, 0.5016, 0.0586], ["S", 0.0149, 0.1691, 0.9986], ["S", 0.0143, 0.1694, 0.1191], ["W", 0.5147, 0.8361, 0.0582], ["S", 0.1816, 0.5025, 0.9987], ["S", 0.1805, 0.5014, 0.1189], ["W", 0.5148, 0.3362, 0.059], ["S", 0.1804, 0.0017, 0.9989], ["S", 0.1816, 0.0023, 0.1194], ["W", 0.683, 0.6693, 0.0579], ["S", 0.3476, 0.3347, 0.9986], ["S", 0.348, 0.3361, 0.1192], ["W", 0.8477, 0.0016, 0.0588], ["S", 0.5139, 0.6684, 0.998], ["S", 0.5169, 0.6695, 0.1173], ["W", 0.6819, 0.1688, 0.0591], ["S", 0.3472, 0.8351, 0.9983], ["S", 0.3486, 0.8356, 0.119], ["W", 0.8474, 0.5021, 0.059], ["S", 0.5152, 0.1692, 0.9992], ["S", 0.5139, 0.1683, 0.1188], ["W", 0.014, 0.8352, 0.0592], ["S", 0.6812, 0.5009, 0.9981], ["S", 0.6812, 0.5034, 0.1187], ["W", 0.0141, 0.3355, 0.0587], ["S", 0.6815, 0.0028, 0.9983], ["S", 0.6805, 0.0018, 0.119], ["Nb", 0.1814, 0.3146, 0.5844], ["Nb", 0.3566, 0.6267, 0.286], ["O", 0.7447, 0.7884, 0.4654], ["Nb", 0.4923, 0.6651, 0.5737], ["O", 0.6449, 0.336, 0.2158], ["Nb", 0.5291, 0.7885, 0.7148], ["O", 0.6432, 0.9975, 0.6895], ["O", 0.0312, 0.577, 0.3735], ["O", 0.2019, 0.0175, 0.605], ["Nb", 0.2686, 0.8749, 0.4636], ["Nb", 0.9147, 0.5511, 0.4382], ["O", 0.4544, 0.0095, 0.489], ["O", 0.0435, 0.0798, 0.2845], ["O", 0.5623, 0.0334, 0.8549], ["O", 0.2018, 0.2437, 0.5222], ["Nb", 0.8461, 0.7833, 0.7103], ["Nb", 0.4097, 0.1809, 0.6167], ["Nb", 0.215, 0.2409, 0.4442], ["O", 0.5481, 0.1881, 0.4061], ["O", 0.0452, 0.4709, 0.8919], ["O", 0.2587, 0.8016, 0.8356], ["O", 0.0933, 0.8492, 0.3218], ["Zr", 0.6801, 0.6025, 0.3236], ["Nb", 0.5932, 0.0207, 0.5494], ["O", 0.7384, 0.0412, 0.452], ["Nb", 0.0595, 0.7552, 0.8112], ["Nb", 0.8081, 0.0907, 0.6553], ["O", 0.1433, 0.8738, 0.5147], ["O", 0.2325, 0.2383, 0.7409], ["O", 0.6386, 0.3998, 0.4888], ["Zr", 0.3789, 0.6302, 0.4266], ["O", 0.2882, 0.624, 0.3592], ["O", 0.9849, 0.3113, 0.2645], ["O", 0.065, 0.9476, 0.7023], ["O", 0.2576, 0.4243, 0.4314], ["O", 0.5034, 0.8181, 0.538], ["Nb", 0.3993, 0.0035, 0.8369], ["O", 0.8299, 0.6374, 0.4863], ["O", 0.9359, 0.9007, 0.5516], ["O", 0.5976, 0.3483, 0.6301], ["Nb", 0.2476, 0.0768, 0.74], ["O", 0.4983, 0.0469, 0.6], ["Nb", 0.7202, 0.8834, 0.4093], ["O", 0.3517, 0.6379, 0.213], ["Nb", 0.8752, 0.3628, 0.5609], ["Nb", 0.6197, 0.5561, 0.4608], ["O", 0.9097, 0.7481, 0.6401], ["O", 0.5572, 0.6014, 0.3985], ["O", 0.0067, 0.9749, 0.4347], ["O", 0.1678, 0.4057, 0.6574], ["O", 0.0958, 0.6482, 0.767], ["Nb", 0.4816, 0.214, 0.4738], ["O", 0.8298, 0.2633, 0.6266], ["O", 0.2975, 0.8825, 0.3904], ["Nb", 0.1958, 0.7561, 0.3364], ["Nb", 0.2774, 0.6464, 0.788], ["O", 0.3882, 0.6063, 0.7355], ["O", 0.9353, 0.185, 0.7142], ["O", 0.7149, 0.586, 0.6948], ["O", 0.3143, 0.5204, 0.5738], ["O", 0.5046, 0.7351, 0.6417], ["Nb", 0.0963, 0.264, 0.3049], ["Nb", 0.1233, 0.3244, 0.7199], ["O", 0.2804, 0.7143, 0.4701], ["Nb", 0.8798, 0.2015, 0.4155], ["O", 0.5314, 0.6611, 0.2984], ["O", 0.4128, 0.1238, 0.7805], ["O", 0.7569, 0.6736, 0.2545], ["O", 0.0366, 0.351, 0.5591], ["O", 0.0206, 0.3328, 0.3592], ["O", 0.81, 0.8048, 0.3585], ["O", 0.7176, 0.217, 0.5256], ["O", 0.4929, 0.5932, 0.4964], ["O", 0.1089, 0.5856, 0.2807], ["O", 0.5383, 0.8274, 0.3992], ["O", 0.1551, 0.9549, 0.8], ["O", 0.8429, 0.9285, 0.6634], ["O", 0.6899, 0.7952, 0.7419], ["O", 0.1555, 0.182, 0.3722], ["O", 0.1314, 0.4399, 0.7716], ["O", 0.4295, 0.8421, 0.7597], ["O", 0.8665, 0.5164, 0.5909], ["O", 0.739, 0.5196, 0.3972], ["Nb", 0.6605, 0.3235, 0.3582], ["O", 0.9757, 0.6702, 0.874], ["O", 0.8262, 0.3475, 0.413], ["O", 0.0481, 0.7525, 0.4351], ["O", 0.8597, 0.0547, 0.3675], ["O", 0.7453, 0.2463, 0.3201], ["Zr", 0.015, 0.9668, 0.3497], ["O", 0.3287, 0.2954, 0.6211], ["O", 0.3595, 0.0892, 0.6835], ["Nb", 0.9518, 0.4384, 0.3119], ["O", 0.7377, 0.0143, 0.5848], ["O", 0.02, 0.2293, 0.4567], ["O", 0.9026, 0.7472, 0.7736], ["O", 0.9582, 0.4835, 0.4956], ["Nb", 0.7275, 0.5413, 0.6254], ["O", 0.5523, 0.3837, 0.3223], ["O", 0.2697, 0.4168, 0.2879], ["O", 0.0334, 0.1401, 0.6182], ["O", 0.4285, 0.1979, 0.5443], ["O", 0.3417, 0.0752, 0.8932], ["O", 0.2855, 0.0987, 0.4509], ["O", 0.4292, 0.351, 0.446], ["O", 0.6365, 0.6105, 0.5839], ["O", 0.344, 0.8054, 0.2911], ["Nb", 0.9645, 0.8407, 0.4862], ["Nb", 0.0191, 0.9533, 0.6187], ["O", 0.8225, 0.5029, 0.3066], ["O", 0.3158, 0.5966, 0.8462], ["H", 0.4285, 0.6467, 0.1918], ["H", 0.834, 0.6645, 0.2414], ["H", 0.7112, 0.3965, 0.2416], ["H", 0.5557, 0.3138, 0.2307], ["H", 0.403, 0.1198, 0.9223], ["H", 0.9965, 0.3955, 0.8675], ["H", 0.1448, 0.5125, 0.8827], ["H", 0.9917, 0.5938, 0.8865]]}, "structure_after_r2scan": {"lattice_angstrom": [[10.97, 0.0, 0.0], [-5.485, 9.5, 0.0], [0.0, 0.0, 25.888]], "sites_fractional": [["W", 0.1886, 0.6693, 0.0551], ["S", 0.8541, 0.3357, 0.9941], ["S", 0.8549, 0.3362, 0.1157], ["W", 0.3541, 0.0022, 0.055], ["S", 0.0219, 0.6694, 0.9948], ["S", 0.0214, 0.6692, 0.1157], ["W", 0.1882, 0.1696, 0.055], ["S", 0.8559, 0.8368, 0.9939], ["S", 0.8548, 0.8362, 0.1154], ["W", 0.3544, 0.5023, 0.0548], ["S", 0.0216, 0.1694, 0.9941], ["S", 0.0211, 0.1696, 0.1154], ["W", 0.5215, 0.837, 0.0546], ["S", 0.1888, 0.503, 0.9943], ["S", 0.1864, 0.5012, 0.1152], ["W", 0.5215, 0.337, 0.055], ["S", 0.1875, 0.0026, 0.9945], ["S", 0.1879, 0.0028, 0.1157], ["W", 0.6894, 0.6701, 0.0542], ["S", 0.3546, 0.336, 0.9942], ["S", 0.355, 0.3365, 0.1158], ["W", 0.8547, 0.0027, 0.0547], ["S", 0.5211, 0.6696, 0.9941], ["S", 0.523, 0.6704, 0.1144], ["W", 0.6888, 0.1695, 0.0551], ["S", 0.3544, 0.8361, 0.9941], ["S", 0.3549, 0.8361, 0.1157], ["W", 0.8546, 0.5023, 0.0549], ["S", 0.5219, 0.1699, 0.995], ["S", 0.5211, 0.1693, 0.1153], ["W", 0.0215, 0.8363, 0.055], ["S", 0.6885, 0.5027, 0.9939], ["S", 0.6886, 0.5044, 0.115], ["W", 0.0209, 0.3359, 0.0545], ["S", 0.6883, 0.0032, 0.9941], ["S", 0.6883, 0.0028, 0.1155], ["Nb", 0.1968, 0.3225, 0.5902], ["Nb", 0.3392, 0.6063, 0.2864], ["O", 0.7356, 0.7839, 0.4746], ["Nb", 0.5024, 0.6773, 0.5747], ["O", 0.6503, 0.3464, 0.2174], ["Nb", 0.5344, 0.7954, 0.716], ["O", 0.6464, 0.0033, 0.6883], ["O", 0.0435, 0.5822, 0.381], ["O", 0.2073, 0.0193, 0.6048], ["Nb", 0.2673, 0.8827, 0.4628], ["Nb", 0.9119, 0.5608, 0.4369], ["O", 0.4502, 0.0153, 0.4882], ["O", 0.0123, 0.0582, 0.2965], ["O", 0.5768, 0.0231, 0.848], ["O", 0.2014, 0.2516, 0.5246], ["Nb", 0.8471, 0.7821, 0.7096], ["Nb", 0.4249, 0.1786, 0.6137], ["Nb", 0.2051, 0.2473, 0.448], ["O", 0.556, 0.1966, 0.4123], ["O", 0.0414, 0.4677, 0.8851], ["O", 0.2587, 0.7879, 0.8357], ["O", 0.0875, 0.8422, 0.3208], ["Zr", 0.6724, 0.6105, 0.327], ["Nb", 0.6181, 0.0261, 0.5394], ["O", 0.7159, 0.0159, 0.4692], ["Nb", 0.0638, 0.7462, 0.8099], ["Nb", 0.8123, 0.0921, 0.6545], ["O", 0.1359, 0.8692, 0.5137], ["O", 0.2349, 0.2296, 0.74], ["O", 0.617, 0.4007, 0.4996], ["Zr", 0.3701, 0.633, 0.4297], ["O", 0.2907, 0.6262, 0.3611], ["O", 0.9637, 0.2968, 0.2748], ["O", 0.0695, 0.9472, 0.7001], ["O", 0.2407, 0.4241, 0.4335], ["O", 0.5011, 0.8236, 0.5375], ["Nb", 0.4137, 0.9905, 0.83], ["O", 0.8291, 0.637, 0.4916], ["O", 0.9365, 0.9053, 0.5553], ["O", 0.6025, 0.3556, 0.6251], ["Nb", 0.2588, 0.0728, 0.7375], ["O", 0.5337, 0.0831, 0.589], ["Nb", 0.7009, 0.8694, 0.4152], ["O", 0.35, 0.612, 0.2145], ["Nb", 0.8952, 0.3746, 0.5595], ["Nb", 0.6197, 0.5621, 0.4683], ["O", 0.9115, 0.7494, 0.6395], ["O", 0.564, 0.6306, 0.4043], ["O", 0.9873, 0.9802, 0.4414], ["O", 0.1765, 0.4073, 0.6613], ["O", 0.093, 0.6329, 0.7675], ["Nb", 0.4675, 0.2176, 0.4738], ["O", 0.8311, 0.26, 0.6204], ["O", 0.2874, 0.8808, 0.3895], ["Nb", 0.1884, 0.7482, 0.3354], ["Nb", 0.2829, 0.6406, 0.7907], ["O", 0.3967, 0.6135, 0.7353], ["O", 0.9338, 0.19, 0.7138], ["O", 0.7106, 0.5882, 0.691], ["O", 0.3298, 0.5286, 0.581], ["O", 0.5187, 0.746, 0.6428], ["Nb", 0.0727, 0.2468, 0.3142], ["Nb", 0.1254, 0.3177, 0.7223], ["O", 0.2691, 0.7172, 0.4716], ["Nb", 0.8466, 0.1951, 0.4338], ["O", 0.516, 0.6518, 0.3031], ["O", 0.4233, 0.119, 0.7762], ["O", 0.7457, 0.6584, 0.2575], ["O", 0.0634, 0.3839, 0.5624], ["O", 0.0012, 0.3169, 0.3692], ["O", 0.8058, 0.8113, 0.3625], ["O", 0.7616, 0.23, 0.5124], ["O", 0.4774, 0.5896, 0.498], ["O", 0.0889, 0.5661, 0.2884], ["O", 0.5259, 0.8391, 0.4074], ["O", 0.1668, 0.9446, 0.7947], ["O", 0.847, 0.9327, 0.6638], ["O", 0.6954, 0.8001, 0.7421], ["O", 0.1407, 0.1734, 0.378], ["O", 0.1439, 0.4334, 0.7751], ["O", 0.4309, 0.8464, 0.7615], ["O", 0.8756, 0.5214, 0.5905], ["O", 0.7164, 0.5184, 0.407], ["Nb", 0.6486, 0.33, 0.359], ["O", 0.9705, 0.6672, 0.872], ["O", 0.8235, 0.3588, 0.4093], ["O", 0.0287, 0.7685, 0.4295], ["O", 0.8187, 0.0555, 0.3827], ["O", 0.7292, 0.253, 0.3187], ["Zr", 0.0171, 0.9535, 0.3591], ["O", 0.3367, 0.2959, 0.6218], ["O", 0.3683, 0.0837, 0.6794], ["Nb", 0.9351, 0.421, 0.3245], ["O", 0.7431, 0.0109, 0.5827], ["O", 0.003, 0.2273, 0.4641], ["O", 0.9101, 0.7437, 0.77], ["O", 0.9633, 0.4969, 0.4926], ["Nb", 0.7347, 0.5495, 0.6217], ["O", 0.5409, 0.3935, 0.3259], ["O", 0.2464, 0.3995, 0.2948], ["O", 0.0401, 0.1474, 0.6202], ["O", 0.4032, 0.1884, 0.5427], ["O", 0.3591, 0.0642, 0.8859], ["O", 0.2746, 0.097, 0.4496], ["O", 0.4197, 0.3533, 0.4437], ["O", 0.648, 0.6227, 0.5789], ["O", 0.3278, 0.7865, 0.2874], ["Nb", 0.9557, 0.8423, 0.4898], ["Nb", 0.028, 0.9599, 0.6209], ["O", 0.8192, 0.5096, 0.3257], ["O", 0.336, 0.5954, 0.8461], ["H", 0.4186, 0.6363, 0.1869], ["H", 0.825, 0.6987, 0.2345], ["H", 0.6765, 0.4359, 0.2337], ["H", 0.5507, 0.2892, 0.2244], ["H", 0.4237, 0.1079, 0.9144], ["H", 0.993, 0.3801, 0.8665], ["H", 0.1402, 0.4948, 0.884], ["H", 0.9809, 0.5873, 0.8842]]}, "definitions": "The barrier for holes is the channel's valence edge less the insulator's, and that for electrons is the insulator's conduction edge less the channel's. By our own rule, the glass's valence edge passes over one filled level for every 20 anions, which in oxides usually puts it 0.2 to 0.7 eV under the highest, and with nitrogen can put it further. Its conduction edge passes over up to as many empty levels that are spread over fewer than ten atoms.", "run_times": ["r²SCAN and HSE06 on the channel in our DFT code, 2 runs (3 to 12 atoms): 22 to 28 s each on 16 vCPUs (AMD EPYC, Intel Xeon).", "melt, quench and vibrations of the glass with PET-MAD, 6 runs (100 atoms): 1,898 to 2,114 s each on 4 vCPUs (AMD EPYC).", "r²SCAN relaxation of the glass in our DFT code, 6 runs (100 atoms): 199 to 458 s each on 16 vCPUs (AMD EPYC).", "levels of the glass in our DFT code, once with HSE06 and twice with dielectric-dependent PBE0, 6 runs (100 atoms): 321 to 491 s each on 16 vCPUs (AMD EPYC, Intel Xeon).", "melt and quench of the film with PET-MAD, 16 runs (119 atoms): 1,903 to 3,352 s each on 4 vCPUs (AMD EPYC).", "relaxation of the sheet on the film with PET-MAD and D3, 16 runs (155 atoms): 372 to 665 s each on 4 vCPUs (AMD EPYC, Intel Xeon).", "r²SCAN+rVV10 relaxation of the stack in our DFT code, 16 runs (155 atoms): 57 to 175 s each on 16 vCPUs (AMD EPYC, Intel Xeon)."]}